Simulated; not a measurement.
{"formula": "Li8Mn4O11", "space_group": "P1", "property": "relaxed structure and formation energy", "method": {"name": "r²SCAN+U (U = 1.7 eV on Mn)", "program": "dft", "known_error": "On oxides and halides with a U in our tests, it missed measured formation enthalpies by 0.03 eV per atom and volumes by 1% on average. Its competing phases and elements may have used any of our builds. Put on one zero, their energies agreed within 0.13 meV per atom in nine of ten, but about one magnetic run in fifty ended in another state."}, "notes": ["A learned potential took the relaxation's first steps, and DFT finished it. No distortion of lower symmetry was looked for, except any that an order of spins or orbitals brings, so the crystal may be unstable against one.", "The hull is built from a list of measured and predicted phases of these elements, in the same method. Most of those were relaxed by a learned potential and then loosely by DFT, which in a few left the potential's cell as it was.", "The energies of the metals with a U, and of O₂, F₂ and Cl₂, each have a shift that is fitted to measured formation enthalpies.", "A label such as Li1 counts that element's sites, in the structure's order.", "The formation energy is relative to bcc Li, Mn's fitted energy and O₂'s fitted energy.", "Our list of phases has no other structure of this formula, so none was compared.", "In our tests on oxides, the gap in r²SCAN with a U missed measured ones by 0.5 eV on average, and was about as often too wide as too narrow.", "r²SCAN+U can choose the wrong magnetic order, or give one to a crystal that really has none."], "caution": "Some of these results are doubtful; see the notes after them.", "structure": {"cell": {"a": 4.948, "b": 5.027, "c": 8.575, "alpha": 73.48, "beta": 84.38, "gamma": 80.36}, "sites": [["Li", "1a", 0, 0, 0], ["Li", "1a", 0.0043, 0.7239, 0.3165], ["Li", "1a", 0.2631, 0.4739, 0.08], ["Li", "1a", 0.4922, 0.8927, 0.143], ["Li", "1a", 0.5028, 0.5492, 0.4845], ["Li", "1a", 0.5487, 0.1967, 0.8071], ["Li", "1a", 0.7574, 0.971, 0.5628], ["Li", "1a", 0.9869, 0.4112, 0.6165], ["Mn", "1a", 0.2561, 0.8168, 0.7297], ["Mn", "1a", 0.2609, 0.1393, 0.3986], ["Mn", "1a", 0.7445, 0.6309, 0.8997], ["Mn", "1a", 0.7597, 0.2988, 0.2299], ["O", "1a", 0.118, 0.101, 0.2027], ["O", "1a", 0.1495, 0.788, 0.5249], ["O", "1a", 0.3649, 0.8496, 0.9271], ["O", "1a", 0.3616, 0.1874, 0.5923], ["O", "1a", 0.4021, 0.4759, 0.2782], ["O", "1a", 0.6174, 0.9637, 0.3478], ["O", "1a", 0.6158, 0.5869, 0.7071], ["O", "1a", 0.6552, 0.2716, 0.0266], ["O", "1a", 0.8685, 0.6427, 0.1016], ["O", "1a", 0.8909, 0.9637, 0.7819], ["O", "1a", 0.8995, 0.3398, 0.4203]], "relaxed_in": "r²SCAN+U (U = 1.7 eV on Mn)", "before_relaxation": {"source": "a calculated one from the Open Quantum Materials Database", "space_group": "P1", "cell": {"a": 4.972, "b": 4.998, "c": 8.596, "alpha": 73.63, "beta": 84.41, "gamma": 80.26}, "sites": [["Li", "1a", 0, 0, 0], ["Li", "1a", 0.0079, 0.7198, 0.3165], ["Li", "1a", 0.2644, 0.4725, 0.0783], ["Li", "1a", 0.4923, 0.8896, 0.1415], ["Li", "1a", 0.5078, 0.5504, 0.4826], ["Li", "1a", 0.5445, 0.1934, 0.8064], ["Li", "1a", 0.7576, 0.9665, 0.5626], ["Li", "1a", 0.9846, 0.3975, 0.621], ["Mn", "1a", 0.2608, 0.8152, 0.7272], ["Mn", "1a", 0.2615, 0.138, 0.3968], ["Mn", "1a", 0.7427, 0.6277, 0.9013], ["Mn", "1a", 0.7599, 0.2953, 0.2301], ["O", "1a", 0.1203, 0.0976, 0.2001], ["O", "1a", 0.1508, 0.7843, 0.524], ["O", "1a", 0.3618, 0.8506, 0.9288], ["O", "1a", 0.3662, 0.1917, 0.5919], ["O", "1a", 0.4017, 0.4792, 0.2766], ["O", "1a", 0.6192, 0.9555, 0.3482], ["O", "1a", 0.6198, 0.5835, 0.7056], ["O", "1a", 0.652, 0.2654, 0.0255], ["O", "1a", 0.8713, 0.642, 0.1024], ["O", "1a", 0.8937, 0.9627, 0.7807], ["O", "1a", 0.898, 0.338, 0.421]]}}, "values": {"formation_energy_eV_per_atom": -2.156, "energy_above_hull_meV_per_atom": 13, "band_gap_eV": 2.15, "density_g_per_cm3": 3.72, "volume_Å3_per_atom": 8.75, "magnetic_order": "antiferromagnetic", "kind_of_order_is_decided_in_this_method": true, "net_moment_μB_per_formula_unit": 0.0, "dimensions_of_bonding": 3, "is_polar": true, "nearest_neighbours_Å": {"Mn–O": 1.87, "Li–O": 1.9}, "neighbours": {"Li1 and Li3": "5 O at 1.90 to 2.11 Å [LiO₅ square pyramid]", "Li2, Li4 and Li5": "6 O at 2.00 to 2.22 Å [LiO₆ octahedron, uneven bonds, angles 79 to 98°]", "Li6": "5 O at 1.92 to 2.16 Å [LiO₅ square pyramid]", "Li7": "6 O (3 at 2.04, 2 at 2.10 and 1 at 2.16 Å) [LiO₆ octahedron, angles 82 to 99°]", "Li8": "5 O (4 at 1.92 to 2.10 and 1 at 2.39 Å) [LiO₅ square pyramid]", "Mn1": "5 O at 1.88 to 2.02 Å, 3 Mn (1 at 2.83, 1 at 2.84 and 1 at 2.95 Å) and 5 Li at 2.83 to 2.88 Å", "Mn2 and Mn4": "6 O at 1.87 to 1.95 Å [MnO₆ octahedron, angles 83 to 94°]", "Mn3": "5 O (3 at 1.91, 1 at 1.92 and 1 at 2.04 Å), 6 Li at 2.76 to 2.91 Å and 3 Mn (1 at 2.83, 1 at 2.85 and 1 at 2.95 Å)", "O1, O2, O3, O4, O6, O7, O8, O9 and O11": "2 Mn at 1.87 to 2.04 Å and 4 Li at 1.92 to 2.22 Å", "O5": "4 Li at 1.90 to 2.20 Å and 2 Mn at 1.91 and 1.92 Å", "O10": "2 Mn at 1.90 and 1.91 Å and 4 Li (3 at 1.92 to 2.06 and 1 at 2.39 Å)"}, "shortest_distances_of_other_pairs_Å": {"Li–Li": 2.61, "Li–Mn": 2.74}, "lowest_mixture_of_other_formulas": [{"formula": "Li2MnO3", "space_group": "C2/m", "share_of_atoms": 0.522, "formation_energy_eV_per_atom": -2.198}, {"formula": "LiMnO2", "space_group": "P2_1/c", "share_of_atoms": 0.348, "formation_energy_eV_per_atom": -2.177, "structure_is_by_analogy": true}, {"formula": "Li2O", "space_group": "Fm-3m", "share_of_atoms": 0.13, "formation_energy_eV_per_atom": -2.031, "structure_is_from": "the Materials Project"}], "energy_above_that_mixture_meV_per_atom": 13}, "notes_on_the_results": {"notes": ["Through its 5 to 6 O, each Li shares edges with 4 to 8 Li and 2 to 6 Mn, and corners with 2 to 7 Li (Li–O–Li 96 to 178°) and 0 to 6 Mn. Through their 5 O, Mn1 and Mn3 each share edges with 6 Li and 2 Mn, and corners with 8 Li and 1 Mn (Mn–O–Mn 102°). Through their 6 O, Mn2 and Mn4 each share edges with 9 Li and 3 Mn, and corners with 6 Li.", "The LiMnO₂ in the mixture lies 10 meV per atom below a measured form, which is in space group Pmmn (COD 4001898).", "The relaxed crystal is itself among the listed phases, one from OQMD.", "Occupations of the d shells' natural orbitals, out of 1 for each spin, with U = 1.7 eV on Mn: Mn1, majority 1.00 × 2, 0.99, 0.93, 0.46 and minority 0.27, 0.18, 0.11, 0.09 × 2; Mn2, majority 1.00 × 2, 0.99, 0.50, 0.48 and minority 0.33, 0.32, 0.14, 0.13, 0.12; Mn3, majority 1.00 × 3, 0.93, 0.46 and minority 0.28, 0.19, 0.11, 0.10, 0.09; Mn4, majority 1.00, 0.99 × 2, 0.49, 0.48 and minority 0.33, 0.32, 0.13 × 2, 0.12.", "The electrons with a U may settle in several states, and this is the lowest that a search found in this cell.", "Whether the band gap is direct is left open, since the calculated cell, of 46 atoms, is nearly 4 copies of a smaller one, whose bands it folds together."]}, "run_times": {"relaxation_and_ground_state": ["The learned potential PET-OMat, first guess at the structure, which DFT may not use (23 atoms): 10 s on 4 vCPUs (AMD EPYC).", "r²SCAN+U single point, 46 runs (spin-polarised): from 8 s (23 atoms, 48 k-points) to 2.9 min (46 atoms, 112 k-points) on 16 vCPUs, summing to 24 min.", "r²SCAN+U search for the lowest filling of the orbitals (23 atoms, 18 k-points, spin-polarised, light settings): 3.1 min on 4 vCPUs (Intel Xeon).", "r²SCAN+U search for the lowest filling of the orbitals (46 atoms, 8 k-points, spin-polarised, light settings): 18 s on 16 vCPUs (Intel Xeon).", "r²SCAN+U relaxation, 4 runs (spin-polarised, 6 steps): from 32 s to 57 s (both of those: 23 atoms, 48 k-points) on 16 vCPUs (Intel Xeon), summing to 3.1 min.", "r²SCAN+U single point with band energies, 2 runs (46 atoms, 112 k-points, spin-polarised): 2.8 min (bands at 45 k-points) and 4.2 min (bands at 102 k-points) on 16 vCPUs (Intel Xeon).", "Together these used 9.4 vCPU-hours."]}}